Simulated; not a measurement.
{"formula": "Ca2CmNbO6", "space_group": "Pc", "property": "electric field gradients and quadrupole couplings", "method": {"name": "r²SCAN", "program": "dft", "known_error": "In our tests on 74 crystals, none a known magnet or with a U, 83 quadrupole couplings lay typically 10% from the measured ones, but small ones can be far off, and in four salts with nearly degenerate d orbitals Fe's Mössbauer splittings were mostly 1.6 to 3 times too large."}, "notes": ["The gradients are for atoms at rest. Vzz is the tensor's principal value of largest size. A coupling is the size of eQVzz/h, for the isotope's tabulated quadrupole moment Q (Stone, IAEA, INDC(NDS)-0833, 2021). A site's number counts its element's sites in the structure's order.", "Spin–orbit coupling is left out, which can move the gradients at and beside Cm. In our tests it moved some heavy elements' by next to nothing, and Bi's in Bi₂Se₃ by over half.", "The gradients are those of the magnetic state, whose order, uneven filling of the orbitals or slight distortion can give a site a gradient or an asymmetry that the structure's symmetry forbids. Where it makes a site's atoms differ, the largest is given. An NQR line leaves out the hyperfine field of that order, which would split it.", "The remaining notes are on the crystal's structure and ground state.", "Nearly all the compounds of Cm from which the hull is built are copies of like elements' compounds, so a missing competing phase is likelier than usual.", "In a wide-gap oxide of Ti, V, Nb, Ta, Mo or W, the gap in r²SCAN is typically 0 to 15% below the measured edge of absorption, by our tests.", "With spin–orbit coupling a gap in r²SCAN is usually too narrow, so it needn't be nearer the real one than the gap without.", "r²SCAN can choose the wrong magnetic order, or give one to a crystal that really has none."], "caution": "Some of these results are doubtful; see the notes after them.", "values": {"sites": {"Ca1": {"Vzz_1e21_V_per_m2": -2.99, "asymmetry": 0.62, "isotope": "43Ca", "quadrupole_coupling_size_MHz": 2.95, "highest_NQR_line_MHz": 0.606}, "Ca2": {"Vzz_1e21_V_per_m2": -1.43, "asymmetry": 0.82, "isotope": "43Ca", "quadrupole_coupling_size_MHz": 1.41, "highest_NQR_line_MHz": 0.28}, "Cm": {"Vzz_1e21_V_per_m2": null}, "Nb": {"Vzz_1e21_V_per_m2": -3.34, "asymmetry": 0.6, "Vzz_axis": "at 15° to its shortest bond (to O)", "isotope": "93Nb", "quadrupole_coupling_size_MHz": 25.9, "highest_NQR_line_MHz": 4.18}, "O1": {"Vzz_1e21_V_per_m2": 1.46, "asymmetry": 0.47, "isotope": "17O", "quadrupole_coupling_size_MHz": 0.903, "highest_NQR_line_MHz": 0.261}, "O2": {"Vzz_1e21_V_per_m2": 2.69, "asymmetry": 0.29, "isotope": "17O", "quadrupole_coupling_size_MHz": 1.67, "highest_NQR_line_MHz": 0.492}, "O3": {"Vzz_1e21_V_per_m2": -1.36, "asymmetry": 0.59, "isotope": "17O", "quadrupole_coupling_size_MHz": 0.841, "highest_NQR_line_MHz": 0.238}, "O4": {"Vzz_1e21_V_per_m2": 0.73, "asymmetry": 0.85, "isotope": "17O", "quadrupole_coupling_size_MHz": 0.449, "highest_NQR_line_MHz": 0.122}, "O5": {"Vzz_1e21_V_per_m2": 0.6, "asymmetry": 0.87, "isotope": "17O", "quadrupole_coupling_size_MHz": 0.373, "highest_NQR_line_MHz": 0.101}, "O6": {"Vzz_1e21_V_per_m2": 1.91, "asymmetry": 0.74, "isotope": "17O", "quadrupole_coupling_size_MHz": 1.18, "highest_NQR_line_MHz": 0.327}}}, "structure": {"cell": {"a": 5.587, "b": 5.881, "c": 9.827, "beta": 124.35}, "sites": [["Ca", "2a", 0, 0.1939, 0], ["Ca", "2a", 0.2292, 0.2462, 0.7465], ["Cm", "2a", 0.4565, 0.3102, 0.4907], ["Nb", "2a", 0.729, 0.2472, 0.2453], ["O", "2a", 0.0814, 0.0732, 0.3057], ["O", "2a", 0.39, 0.4274, 0.1943], ["O", "2a", 0.4942, 0.0401, 0.6744], ["O", "2a", 0.6208, 0.3049, 0.0182], ["O", "2a", 0.8322, 0.1904, 0.476], ["O", "2a", 0.9819, 0.474, 0.8217]], "relaxed_in": "r²SCAN", "starting_structure": "a guess, made by putting other elements into another crystal's structure, with its cell estimated from like compounds, by learned potentials and a fit to DFT's volumes"}, "ground_state": {"method": "r²SCAN", "program": "dft", "energy_above_hull_meV_per_atom": 1, "magnetic_order": "antiferromagnetic", "kind_of_order_is_decided_in_this_method": false}, "notes_on_the_results": {"notes": ["In 10²¹ V/m², Vzz comes out as −38.0 (asymmetry 0.85) at Cm. That isn't given as a value, since the f shell may be partly filled, and this calculation can't be relied on for which of its orbitals are filled.", "By Löwdin's projections, Nb's d orbitals hold 3.05 electrons, and dxy + dx²−y² − (dxz + dyz)/2 − dz² is −0.02, with z along the axis of Vzz. These counts move charge from anions to cations, so they compare only between sites with like neighbours, and to about 0.03 electron. A positive imbalance makes Vzz more positive, but uneven p orbitals, which aren't counted, often outweigh it.", "Where the asymmetry is near 1, Vzz's sign and axis say little.", "The remaining notes are on the crystal's structure and ground state.", "The magnetic order is undecided, since the lowest states are too close to rank with confidence.", "The gap depends on the order: in r²SCAN and on the same k-points, another state, with a net moment of 7.0 μB per formula unit, has a gap that is 0.17 eV narrower.", "The ground state's band edges weren't searched for again with spin–orbit coupling, so its gap with that may be too wide."]}, "run_times": {"this_property": ["r²SCAN single point with electric field gradients (40 atoms, 75 k-points, spin-polarised): 90 s on 16 vCPUs (Intel Xeon).", "r²SCAN single point (40 atoms, 75 k-points, spin-polarised): 84 s on 16 vCPUs (Intel Xeon).", "Together these used 46 vCPU-minutes."]}}